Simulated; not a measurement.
{"formula": "CuInTiS4", "space_group": "Imma", "property": "Seebeck coefficient against doping and temperature", "of": {"carriers": "electrons"}, "method": {"name": "Boltzmann equation at a constant relaxation time, on r²SCAN's bands with spin–orbit coupling", "program": "The DFT code and BoltzTraP2 26.3.1", "known_error": "In our tests on six undoped semimetals at 300 K, it had the wrong sign in four, and missed the measured coefficients by 9 to 177 μV/K. In later tests with the DFT code on ScAs and WSi₂, whose bands overlap by over 1 eV, it had the right signs, and missed their small coefficients by up to 7 μV/K. In our tests on 18 doped crystals with gaps under 1 eV in r²SCAN, it missed 76 measured coefficients by 24 μV/K in the median, and nine in ten by under 100."}, "notes": ["BoltzTraP2 interpolated the bands from 207 k-points that symmetry leaves distinct, and misses further points near the edges by about 3 meV.", "Each mass is that of one parabolic band with as many electrons and the same conductivity or Seebeck coefficient. Those are of the electrons alone, and count the undoped crystal's own among them.", "The values without an axis are for grains of all orientations side by side.", "While one sign of carrier conducts, the coefficient depends on how the relaxation time changes with energy, and not on its length. The second set of values has scattering in proportion to the density of states, which in doped crystals missed measurements by more, nearly always falling short, and sometimes had the wrong sign.", "Doping only moves the Fermi level in the static crystal's bands, which is crude at 10²¹ per cm³. Phonon drag and polarons are left out, and whether the crystal can be so doped or so heated isn't calculated.", "The remaining notes are on the crystal's structure and ground state.", "r²SCAN puts Cu's and Ag's filled d levels too high, so such a compound's gap is typically 0.6 to 1.1 eV too narrow, and can close."], "caution": "Some of these results are doubtful; see the notes after them.", "structure": {"cell": {"a": 7.103, "b": 7.314, "c": 10.467}, "sites": [["Cu", "4e", 0, 0.25, 0.6247], ["In", "4a", 0, 0, 0], ["Ti", "4c", 0.25, 0.25, 0.25], ["S", "8h", 0, 0.0166, 0.2562], ["S", "8i", 0.2483, 0.25, 0.4859]], "relaxed_in": "r²SCAN", "starting_structure": "a calculated one from the Alexandria database"}, "values": {"net_doping_per_cm3": [1e+18, 1e+19, 1e+20, 1e+21], "seebeck_coefficient_microvolt_per_K": {"300 K": [14, -75, -98, -32], "600 K": [11, -12, -125, -67], "900 K": [13, 6, -56, -94]}, "seebeck_coefficient_with_scattering_by_density_of_states_microvolt_per_K": {"300 K": [-15, -10, 3, 18], "600 K": [-11, -11, -6, 13], "900 K": [-13, -13, -11, 10]}, "seebeck_coefficient_by_axis_microvolt_per_K": {"a": {"300 K": [35, -53, -94, -32], "600 K": [5, -15, -121, -65], "900 K": [-10, -16, -69, -89]}, "b": {"300 K": [-132, -164, -111, -13], "600 K": [-45, -71, -148, -37], "900 K": [6, -1, -62, -61]}, "c": {"300 K": [89, -33, -68, -93], "600 K": [158, 136, -70, -155], "900 K": [127, 119, 28, -183]}}, "conductivity_over_relaxation_time_1e18_per_ohm_m_s": {"300 K": [0.99, 1.2, 4.9, 24], "600 K": [3.0, 3.0, 4.7, 22], "900 K": [6.3, 6.4, 6.8, 20]}, "conductivity_over_relaxation_time_by_axis_1e18_per_ohm_m_s": {"a": {"300 K": [2.2, 2.4, 9.0, 45], "600 K": [5.8, 5.8, 8.8, 41], "900 K": [11, 11, 12, 36]}, "b": {"300 K": [0.45, 0.75, 4.6, 22], "600 K": [2.1, 2.2, 4.3, 19], "900 K": [5.2, 5.2, 5.9, 16]}, "c": {"300 K": [0.28, 0.3, 1.0, 6.1], "600 K": [1.1, 1.0, 1.1, 7.0], "900 K": [2.6, 2.6, 2.4, 7.7]}}, "undoped_seebeck_coefficient_microvolt_per_K": {"300 K": 27, "600 K": 14, "900 K": 14}, "undoped_seebeck_coefficient_with_scattering_by_density_of_states_microvolt_per_K": {"300 K": -14, "600 K": -11, "900 K": -13}, "undoped_seebeck_coefficient_by_axis_microvolt_per_K": {"a": {"300 K": 45, "600 K": 7, "900 K": -9}, "b": {"300 K": -123, "600 K": -42, "900 K": 7}, "c": {"300 K": 104, "600 K": 161, "900 K": 128}}, "undoped_conductivity_over_relaxation_time_1e18_per_ohm_m_s": {"300 K": 1.0, "600 K": 3.0, "900 K": 6.3}, "undoped_conductivity_over_relaxation_time_by_axis_1e18_per_ohm_m_s": {"a": {"300 K": 2.3, "600 K": 5.8, "900 K": 11}, "b": {"300 K": 0.43, "600 K": 2.1, "900 K": 5.2}, "c": {"300 K": 0.29, "600 K": 1.1, "900 K": 2.6}}, "undoped_carriers_of_each_sign_per_cm3": {"300 K": 5.5e+18, "600 K": 3.4e+19, "900 K": 1.1e+20}, "fermi_level_above_the_conduction_band_bottom_eV": {"300 K": [0.02, 0.05, 0.15, 0.35], "600 K": [0.03, 0.04, 0.11, 0.32], "900 K": [0.05, 0.05, 0.09, 0.29]}, "conductivity_mass_in_electron_masses": {"300 K": [0.31, 0.35, 0.58, 1.2], "600 K": [0.58, 0.59, 0.69, 1.3], "900 K": [0.88, 0.89, 0.93, 1.4]}, "seebeck_mass_in_electron_masses": {"300 K": [0.3, 0.35, 0.76, 1.1], "600 K": [0.67, 0.68, 0.82, 1.1], "900 K": [0.93, 0.93, 0.97, 1.2]}, "highest_power_factor_over_relaxation_time_1e10_W_per_m_K2_s": {"300 K": 5.3, "600 K": 13, "900 K": 18}, "doping_at_that_power_factor_per_cm3": {"300 K": 2e+20, "600 K": 3e+20, "900 K": 8e+20}, "seebeck_coefficient_at_that_power_factor_microvolt_per_K": {"300 K": -83, "600 K": -108, "900 K": -101}, "with_a_coefficient_of_at_least_100_microvolt_per_K": {"highest_power_factor_over_relaxation_time_1e10_W_per_m_K2_s": {"300 K": 4.4}, "doping_at_that_power_factor_per_cm3": {"300 K": 9e+19}, "seebeck_coefficient_at_that_power_factor_microvolt_per_K": {"300 K": -100}}, "gap_of_these_bands_eV": 0.0}, "ground_state": {"method": "r²SCAN", "program": "dft", "energy_above_hull_meV_per_atom": 25, "magnetic_order": "none"}, "notes_on_the_results": {"notes": ["The undoped crystal's own electrons and holes change the coefficient by 10 μV/K or more up to 10¹⁹ per cm³ at 300 K, up to 10²⁰ at 600 K and up to 10²⁰ at 900 K, and the second set's often at heavier doping and lower temperature too. Those values, of which some even have their sign reversed, hang on the gap, and on giving electrons and holes the same relaxation time. r²SCAN can close a real gap. HSE06 gives these bands a gap of 0.58 eV.", "The bands have next to no gap or overlap, against a gap or overlap of under 0.05 eV without spin–orbit coupling. A narrow gap or an overlap can change much with the method, and these results with it.", "Within 0.3 eV of their bottom, the conduction bands have minima at Γ (one valley).", "If the real crystal has a gap, even HSE06 may leave it too narrow or closed, since the structure was relaxed without one, which can move the bonds that set it.", "The undoped values hang on the gap, and the coefficient above all on the assumption that electrons and holes have the same relaxation time. At 300, 600 and 900 K the two sets disagree even in its sign, so the bands alone don't settle it.", "The highest power factor is sought among the dopings of 10¹⁷ to 10²¹ per cm³ that give the coefficient the carriers' own sign, and leave the Fermi level within 0.5 eV of the gap. At 300 K its coefficient is under 100 μV/K in size, so the carriers' own conduction of heat would leave a poor thermoelectric."]}, "run_times": {"this_property": ["r²SCAN+SOC single point with band energies, 4 runs (14 atoms, 192 k-points): from 12 s (bands at 30 k-points) to 92 s (bands at 89 k-points) on 16 vCPUs, summing to 3.4 min.", "BoltzTraP2, band interpolation and Boltzmann transport (14 atoms, 13 bands, 207 irreducible k-points): 8 s on 4 vCPUs (AMD EPYC).", "BoltzTraP2, band interpolation and search for valleys (14 atoms, 13 bands, 207 irreducible k-points): 5 s on 4 vCPUs (AMD EPYC).", "Together these used 55 vCPU-minutes."]}}